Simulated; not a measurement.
{"subject": "A step of wet etching: the Si–Sb bond of SiH₂(OH)–SbH₂, attacked in water by H₂SO₅, as an oxidant, with 3 further water molecules", "context": "The cluster is a free molecule that stands for one site of antimony-doped silicon, with no lattice to hold it. The etchant is met in sulfuric acid with H₂O₂. Clusters and etchants are crossed systematically, so this needn't be a workable etch, and one step's rate isn't a film's etch rate.", "cluster_smiles": "O[SiH2:1][SbH2:2]", "etchant_smiles": "[OH:3][O:4]S(O)(=O)=O", "numbered_atoms": "1 is the centre, 2 leaves it, and 3 or an atom like it attacks, and parts from 4. Protons on N, O, S and halogens are free to move, so the names are of the starting forms.", "total_charge": 0, "method": {"search": "A learned potential (OrbMol-v2), with a correction for the solvent that we fitted to DFT, searched at random for the complexes, intermediates and saddles, with protons passing directly or by way of the other molecules. It kept only paths on which the named etchant breaks the named bond, though a water may bind the centre too, and which leave the cluster's other bonds whole. So an attack by another of the molecules, on another bond or on a capping group may be faster. Most of that search ran on a quicker network that we taught to copy the potential, which then refined the lowest. A further search sought only a 1,2-shift, in which the oxidant's O binds one end of the bond, and the other end moves on to it as the oxidant splits. All structures are closed shells, so no path by way of radicals, or of the solid's own electrons and holes, was searched.", "structures_and_vibrations": "B3LYP-D4 in PySCF, in a C-PCM continuum of water with SMD's radii (but at least 2 Å for metals), then converged the lowest candidates, followed each saddle downhill to both its ends by relaxations in short steps, and gave the vibrations, by differences of its forces. Its basis is def2-SVP on H to F, and def2-TZVP on heavier atoms without the main groups' f functions, with diffuse functions on N, chalcogens and halogens. Every structure, vibration and energy here is from DFT or beyond. ", "energies": "Final energies are single points by PySCF, in the def2-TZVPD basis with density fitting, in SMD's continuum of water at 25 °C, with SMD18's radii for Br and I and at least 2 Å for each metal. Elements past Kr have def2's scalar-relativistic core potentials, and there is no other relativity, no spin–orbit coupling and no counterpoise correction. The second continuum is C-PCM, with 1.2 times the van der Waals radii (1.32 Å for H, and at least 2.4 Å for metals) and no surface tensions. The values in a vacuum are on the same structures. There most ions with two or more negative charges don't bind their last electrons, which only the basis holds in. CCSD(T) is a composite estimate of its basis limit in a vacuum, with ωB97M-V's solvation energy added: Hartree–Fock in quadruple zeta, MP2's correlation extrapolated from triple and quadruple zeta (both by PySCF), and Psi4's DLPNO-CCSD(T) less its local MP2 in triple zeta, with its normal cut-offs, but for a tight one on pairs and looser ones on triples. The bases are jun-cc-pV(n+d)Z for H, B to F and Al to Cl, cc-pwCVnZ for the d block, and aug-cc-pwCVnZ less its highest diffuse shell for the heavier p block, with core potentials from Cu on. The d block's outer cores and the heavier p block's d shells are correlated, and other cores are frozen. On 14 small reactions of ours, the local approximation was 0.014 eV (0.6% of their mean size) from canonical CCSD(T) on average, and at most 0.04 eV (3%), and bound every complex a little too weakly.", "charges_and_bond_orders": "Charges, Wiberg's bond orders (both in intrinsic atomic orbitals) and frontier levels are ωB97M-V's in SMD. Atoms are numbered by their lines in that point's own structure, and angles are in degrees.", "free_energies": "A free energy adds to each method's energy the zero-point and thermal terms of a rigid rotor and harmonic oscillator, with Grimme's free-rotor entropy for soft modes, at 1 mol/L. Each state is the lowest arrangement that was found for it, with no symmetry number or entropy of conformers, so values are for one bond. Changes of conformer and of hydrogen bonds, the moves of protons away from an intermediate's centre or within the reactants' and products' complexes, and a metal's uptake of water are all taken to be fast.", "barriers_and_rates": "The barrier is the largest rise in free energy along the path, from the separate reactants, their complex, or any intermediate that is reached before that rise's top. B3LYP-D4, with estimated thermal terms, judges which minima off the path are so reached. But where such a minimum seemed deep enough to raise the barrier, and its way in lay within about 30 kJ/mol of that top, ωB97M-V at 25 °C settles it for all methods. Every method's barrier is along the path that is lowest by ωB97M-V, which needn't be its own lowest. Rates are Eyring's, with no tunnelling or recrossing. The continuum is that of pure water at 25 °C at every temperature, which is a rough stand-in for a hot or concentrated bath, and its own entropy is counted in the energy. Bringing molecules together costs a gas's entropy here, so a barrier from the separate reactants probably grows too fast with temperature, by roughly 15 kJ/mol in 100 K, and these rates give no reliable activation energy."}, "known_errors": "These calculations missed their check against measurements, in every method. On 31 measured rates of molecules in water, ωB97M-V's barriers are 13 kJ/mol (17%) off on average, which is over a hundredfold in rate. It orders 49 of 53 clearly different pairs of molecules' rates rightly, but its differences are about as far off as the measured ones are large. Against 19 etch rates of Si, Ge and their compounds, each taken as one site's barrier, it's 27 kJ/mol (30%) off, and orders only 16 of 21 clear pairs rightly, so it doesn't predict selectivities. Its 22 activation energies are 30 kJ/mol (51%) too low on average. No molecule tested an oxidation, fluoride's attack on Si, or any bond of Si or Ge but Si–O, and nothing tested HfO₂, ZrO₂, a low-k film or any III–V compound but AlN. In our oxidations by peroxides, ωB97M-V is on average 14 kJ/mol (about 12% of the barrier) above CCSD(T) at 100 highest saddles whose O–O is over 1.7 Å, by up to 49, but on average level with it at 292 shorter ones. So a barrier with a long O–O is probably too high, and its choice between two mechanisms with unlike O–O lengths is unreliable. The products' complex is the lowest oxidised form that was found, which may lie further steps beyond the last saddle. In our own tests, three new searches in place of the one, with an earlier and less thorough way of following them up, moved 102 barriers by 4 kJ/mol (6%) on average, 13 of them by over 10, and by at most 26. Converging and vibrating the structures again in a triple-zeta basis on every atom moved 21 smaller cases' barriers by 1.2 kJ/mol (1.4%) on average, and by at most 4. The forces leave out the grid's response. Adding it, on a finer grid, moved 34 structures' free energies by 0.3 kJ/mol on average (0.4% of a typical barrier), and by at most 3.", "separate_reactants": {"about": "The zero of every level is the cluster alone at 1 mol/L, and the etchant together with its waters at 1 mol/L, each in the continuum. That leaves out the coming together of HSO₅⁻ and H₃O⁺ from a dilute bath, whose free energy is +20 kJ/mol by ωB97M-V at 1 mol/L, from three waters round each.", "cluster": {"centre": "Si2", "centre's_charge": 0.86, "centre's_neighbours": [{"atoms": "Si2–Sb3", "group": "SbH₂, which leaves", "length_ang": 2.596, "bond_order": 0.99, "charge": 0.19}, {"atoms": "Si2–O1", "group": "OH", "length_ang": 1.67, "bond_order": 0.74, "charge": -0.91, "hydrogen_bonds_accepted": 0, "angle_from_the_leaving_atom": 115}, {"atoms": "Si2–H5", "group": "H", "length_ang": 1.489, "bond_order": 0.9, "charge": -0.18, "angle_from_the_leaving_atom": 109}, {"atoms": "Si2–H6", "group": "H", "length_ang": 1.483, "bond_order": 0.92, "charge": -0.16, "angle_from_the_leaving_atom": 111}], "highest_filled_eV": -8.729, "lowest_empty_eV": 1.001}, "etchant_with_its_waters": {"molecules": "HSO₅⁻ + H₃O⁺ + 2 H₂O", "highest_filled_eV": -10.793}}, "mechanism": "oxidation in one step", "lowest_path_found": [{"point": "the reactants' complex", "molecules": "HSO₅⁻ + SbSiH₅O + H₃O⁺ + 2 H₂O", "free_energy_at_25_C_kJ_per_mol": {"ωB97M-V": 16.9, "PBE0-D3(BJ)": 10.7, "r²SCAN-D4": 13.9, "LC-ωPBE-D3(BJ)": 12.2, "ωB97M-V in C-PCM": 26.9}, "energy_without_thermal_terms_by_ωB97M-V_kJ_per_mol": -32.4, "centre": "Si2", "centre's_charge": 0.84, "centre's_neighbours": [{"atoms": "Si2–Sb3", "group": "SbH₂, which leaves", "length_ang": 2.596, "bond_order": 0.98, "charge": 0.18}, {"atoms": "Si2–O1", "group": "OH", "length_ang": 1.681, "bond_order": 0.71, "charge": -0.87, "hydrogen_bonds_accepted": 1, "angle_from_the_leaving_atom": 109}, {"atoms": "Si2–H14", "group": "H", "length_ang": 1.486, "bond_order": 0.91, "charge": -0.16, "angle_from_the_leaving_atom": 114}, {"atoms": "Si2–H15", "group": "H", "length_ang": 1.483, "bond_order": 0.93, "charge": -0.15, "angle_from_the_leaving_atom": 111}]}, {"point": "saddle 1", "what": "Between the two ends of its descents, Si2–O4 forms, Sb3–O4 forms, Si2–Sb3 breaks, O4–O5 breaks, H19 moves from O1 to O8 and H24 moves from O4 to O10.", "unstable_mode_per_cm": "472i", "that_mode_mostly_changes": ["O4–H24", "O10–H24"], "free_energy_at_25_C_kJ_per_mol": {"ωB97M-V": 67.4, "PBE0-D3(BJ)": 61.9, "r²SCAN-D4": 53.3, "LC-ωPBE-D3(BJ)": 65.6, "ωB97M-V in C-PCM": 63.4}, "energy_without_thermal_terms_by_ωB97M-V_kJ_per_mol": 26.0, "centre": "Si2", "centre's_charge": 0.84, "centre's_neighbours": [{"atoms": "Si2–Sb3", "group": "SbH₂, which leaves", "length_ang": 2.612, "bond_order": 0.96, "charge": 0.2}, {"atoms": "Si2–O1", "group": "OH₂", "length_ang": 1.757, "bond_order": 0.56, "charge": -0.7, "hydrogen_bonds_accepted": 0, "angle_from_the_leaving_atom": 123}, {"atoms": "Si2–O4", "group": "O(O)", "length_ang": 2.079, "bond_order": 0.28, "charge": -0.46, "hydrogen_bonds_accepted": 1, "angle_from_the_leaving_atom": 85}, {"atoms": "Si2–H14", "group": "H", "length_ang": 1.508, "bond_order": 0.84, "charge": -0.23, "angle_from_the_leaving_atom": 97}, {"atoms": "Si2–H15", "group": "H", "length_ang": 1.481, "bond_order": 0.9, "charge": -0.18, "angle_from_the_leaving_atom": 120}], "other_changing_bonds": [{"atoms": "Sb3–O4", "length_ang": 3.183, "bond_order": 0.04}, {"atoms": "O4–O5", "length_ang": 1.464, "bond_order": 0.94}, {"atoms": "O4–H24", "length_ang": 1.24, "bond_order": 0.39}, {"atoms": "O10–H24", "length_ang": 1.179, "bond_order": 0.45}]}, {"point": "the products' complex", "molecules": "SbH₅SO₅ + SiH₄O₂ + 2 H₂O", "free_energy_at_25_C_kJ_per_mol": {"ωB97M-V": -439.9, "PBE0-D3(BJ)": -416.7, "r²SCAN-D4": -418.9, "LC-ωPBE-D3(BJ)": -437.2, "ωB97M-V in C-PCM": -437.7}, "energy_without_thermal_terms_by_ωB97M-V_kJ_per_mol": -490.7, "centre": "Si2", "centre's_charge": 1.38, "centre's_neighbours": [{"atoms": "Si2–Sb3", "group": "SbH₂(O)(O), which leaves", "length_ang": 4.467, "bond_order": 0, "charge": 0.81}, {"atoms": "Si2–O1", "group": "OH", "length_ang": 1.643, "bond_order": 0.78, "charge": -0.93, "hydrogen_bonds_accepted": 0}, {"atoms": "Si2–O4", "group": "OH", "length_ang": 1.654, "bond_order": 0.74, "charge": -0.89, "hydrogen_bonds_accepted": 1}, {"atoms": "Si2–H14", "group": "H", "length_ang": 1.483, "bond_order": 0.87, "charge": -0.22}, {"atoms": "Si2–H15", "group": "H", "length_ang": 1.474, "bond_order": 0.9, "charge": -0.19}]}], "barrier": {"at_25_C_kJ_per_mol": {"ωB97M-V": 67.4, "PBE0-D3(BJ)": 61.9, "r²SCAN-D4": 53.3, "LC-ωPBE-D3(BJ)": 65.6, "ωB97M-V in C-PCM": 63.4}, "range_over_the_methods_kJ_per_mol": 14.1, "that_range_as_percent_of_ωB97M-V's_barrier": 21, "by_ωB97M-V_it_runs": "from the separate reactants to saddle 1", "its_parts_by_ωB97M-V_kJ_per_mol": {"energy_in_a_vacuum": -17.9, "the_continuum": 44.0, "zero_point_energy": -7.2, "thermal_enthalpy": 1.7, "minus_T_times_entropy": 46.9}, "the_same_rise_by_the_structures'_B3LYP-D4_kJ_per_mol": 61.8}, "rates": [{"celsius": 25, "barrier_by_ωB97M-V_kJ_per_mol": 67.4, "log10_of_the_rate_per_second_with_1_mol_per_L_of_etchant_with_its_parts_together": {"ωB97M-V": 1.0, "PBE0-D3(BJ)": 1.9, "r²SCAN-D4": 3.5, "LC-ωPBE-D3(BJ)": 1.3, "ωB97M-V in C-PCM": 1.7}}, {"celsius": 80, "barrier_by_ωB97M-V_kJ_per_mol": 77.1, "log10_of_the_rate_per_second_with_1_mol_per_L_of_etchant_with_its_parts_together": {"ωB97M-V": 1.5, "PBE0-D3(BJ)": 2.3, "r²SCAN-D4": 3.6, "LC-ωPBE-D3(BJ)": 1.7, "ωB97M-V in C-PCM": 2.1}}, {"celsius": 130, "barrier_by_ωB97M-V_kJ_per_mol": 85.8, "log10_of_the_rate_per_second_with_1_mol_per_L_of_etchant_with_its_parts_together": {"ωB97M-V": 1.8, "PBE0-D3(BJ)": 2.5, "r²SCAN-D4": 3.6, "LC-ωPBE-D3(BJ)": 2.0, "ωB97M-V in C-PCM": 2.3}}], "another_path": {"mechanism": "oxidation in several steps", "points": ["the reactants' complex", {"point": "saddle 2", "what": "Between the two ends of its descents, Sb3–O4 forms and O4–O5 breaks.", "unstable_mode_per_cm": "501i", "that_mode_mostly_changes": ["O4–O5", "Sb3–O4"], "free_energy_at_25_C_kJ_per_mol": {"ωB97M-V": 81.3, "PBE0-D3(BJ)": 56.4, "r²SCAN-D4": 36.1, "LC-ωPBE-D3(BJ)": 90.5, "ωB97M-V in C-PCM": 88.0}, "energy_without_thermal_terms_by_ωB97M-V_kJ_per_mol": 34.6, "centre": "Si2", "centre's_charge": 0.86, "centre's_neighbours": [{"atoms": "Si2–Sb3", "group": "SbH₂(O), which leaves", "length_ang": 2.598, "bond_order": 0.95, "charge": 0.35}, {"atoms": "Si2–O1", "group": "OH", "length_ang": 1.677, "bond_order": 0.71, "charge": -0.86, "hydrogen_bonds_accepted": 1, "angle_from_the_leaving_atom": 104}, {"atoms": "Si2–H14", "group": "H", "length_ang": 1.484, "bond_order": 0.91, "charge": -0.17, "angle_from_the_leaving_atom": 110}, {"atoms": "Si2–H15", "group": "H", "length_ang": 1.484, "bond_order": 0.91, "charge": -0.16, "angle_from_the_leaving_atom": 113}], "other_changing_bonds": [{"atoms": "Sb3–O4", "length_ang": 2.589, "bond_order": 0.22}, {"atoms": "O4–O5", "length_ang": 1.671, "bond_order": 0.75}]}, {"point": "intermediate 1", "what": "an intermediate with the bond whole, after the oxidant has split", "molecules": "SO₄²⁻ + SbSiH₆O₂⁺ + H₃O⁺ + 2 H₂O", "free_energy_at_25_C_kJ_per_mol": {"ωB97M-V": -261.9, "PBE0-D3(BJ)": -263.6, "r²SCAN-D4": -260.5, "LC-ωPBE-D3(BJ)": -283.8, "ωB97M-V in C-PCM": -239.2}, "energy_without_thermal_terms_by_ωB97M-V_kJ_per_mol": -324.7, "centre": "Si2", "centre's_charge": 0.99, "centre's_neighbours": [{"atoms": "Si2–Sb3", "group": "SbH₂(O), which leaves", "length_ang": 2.628, "bond_order": 0.79, "charge": 1.21}, {"atoms": "Si2–O1", "group": "OH", "length_ang": 1.629, "bond_order": 0.82, "charge": -0.89, "hydrogen_bonds_accepted": 1, "angle_from_the_leaving_atom": 108}, {"atoms": "Si2–H14", "group": "H", "length_ang": 1.473, "bond_order": 0.91, "charge": -0.13, "angle_from_the_leaving_atom": 104}, {"atoms": "Si2–H15", "group": "H", "length_ang": 1.474, "bond_order": 0.91, "charge": -0.13, "angle_from_the_leaving_atom": 104}]}, {"point": "saddle 3", "what": "Between the two ends of its descents, Si2–O7 forms, Si2–Sb3 breaks, H18 moves from O10 to O4 and H21 moves from O9 to O10.", "unstable_mode_per_cm": "709i", "that_mode_mostly_changes": ["O10–H21", "O9–H21"], "free_energy_at_25_C_kJ_per_mol": {"ωB97M-V": -258.2, "PBE0-D3(BJ)": -253.5, "r²SCAN-D4": -248.9, "LC-ωPBE-D3(BJ)": -277.6, "ωB97M-V in C-PCM": -233.7}, "energy_without_thermal_terms_by_ωB97M-V_kJ_per_mol": -307.8, "centre": "Si2", "centre's_charge": 1.0, "centre's_neighbours": [{"atoms": "Si2–Sb3", "group": "SbH₂(O), which leaves", "length_ang": 2.645, "bond_order": 0.77, "charge": 1.18}, {"atoms": "Si2–O1", "group": "OH", "length_ang": 1.66, "bond_order": 0.73, "charge": -0.91, "hydrogen_bonds_accepted": 0, "angle_from_the_leaving_atom": 100}, {"atoms": "Si2–O7", "group": "O(S)", "length_ang": 2.443, "bond_order": 0.16, "charge": -0.99, "hydrogen_bonds_accepted": 1, "angle_from_the_leaving_atom": 78}, {"atoms": "Si2–H14", "group": "H", "length_ang": 1.463, "bond_order": 0.93, "charge": -0.12, "angle_from_the_leaving_atom": 109}, {"atoms": "Si2–H15", "group": "H", "length_ang": 1.467, "bond_order": 0.91, "charge": -0.14, "angle_from_the_leaving_atom": 109}], "other_changing_bonds": [{"atoms": "O9–H21", "length_ang": 1.197, "bond_order": 0.44}, {"atoms": "O10–H21", "length_ang": 1.225, "bond_order": 0.4}]}, "the products' complex"], "barrier_at_25_C_kJ_per_mol": {"ωB97M-V": 81.3, "PBE0-D3(BJ)": 56.4, "r²SCAN-D4": 36.1, "LC-ωPBE-D3(BJ)": 90.5, "ωB97M-V in C-PCM": 88.0}}, "other_minima": [{"point": "intermediate 2", "what": "an intermediate with the bond whole, after the oxidant has split", "molecules": "HSO₄⁻ + SbSiH₅O₂ + H₃O⁺ + 2 H₂O", "free_energy_at_25_C_kJ_per_mol": {"ωB97M-V": -260.8, "PBE0-D3(BJ)": -263.0, "r²SCAN-D4": -262.0, "LC-ωPBE-D3(BJ)": -279.6, "ωB97M-V in C-PCM": -245.4}, "energy_without_thermal_terms_by_ωB97M-V_kJ_per_mol": -319.4, "centre": "Si2", "centre's_charge": 1.02, "centre's_neighbours": [{"atoms": "Si2–Sb3", "group": "SbH₂(O), which leaves", "length_ang": 2.674, "bond_order": 0.71, "charge": 1.15}, {"atoms": "Si2–O1", "group": "O", "length_ang": 1.589, "bond_order": 0.96, "charge": -0.99, "hydrogen_bonds_accepted": 2, "angle_from_the_leaving_atom": 107}, {"atoms": "Si2–H14", "group": "H", "length_ang": 1.477, "bond_order": 0.9, "charge": -0.15, "angle_from_the_leaving_atom": 101}, {"atoms": "Si2–H15", "group": "H", "length_ang": 1.48, "bond_order": 0.89, "charge": -0.15, "angle_from_the_leaving_atom": 101}]}], "ways_into_side_wells": [{"from": "intermediate 1", "to": "intermediate 2", "point": "saddle 4", "what": "Between the two ends of its descents, H20 moves from O1 to O10.", "unstable_mode_per_cm": "567i", "that_mode_mostly_changes": ["O10–H20", "O1–H20"], "free_energy_at_25_C_kJ_per_mol": {"ωB97M-V": -267.9, "PBE0-D3(BJ)": -268.0, "r²SCAN-D4": -266.6, "LC-ωPBE-D3(BJ)": -287.0, "ωB97M-V in C-PCM": -253.9}, "energy_without_thermal_terms_by_ωB97M-V_kJ_per_mol": -319.7, "note": "By ωB97M-V, with the thermal terms, it lies under a neighbouring minimum, and so is no barrier from that side.", "centre": "Si2", "centre's_charge": 1.0, "centre's_neighbours": [{"atoms": "Si2–Sb3", "group": "SbH₂(O), which leaves", "length_ang": 2.653, "bond_order": 0.75, "charge": 1.18}, {"atoms": "Si2–O1", "group": "OH", "length_ang": 1.606, "bond_order": 0.89, "charge": -0.94, "hydrogen_bonds_accepted": 1, "angle_from_the_leaving_atom": 107}, {"atoms": "Si2–H14", "group": "H", "length_ang": 1.473, "bond_order": 0.92, "charge": -0.13, "angle_from_the_leaving_atom": 103}, {"atoms": "Si2–H15", "group": "H", "length_ang": 1.478, "bond_order": 0.9, "charge": -0.14, "angle_from_the_leaving_atom": 102}], "other_changing_bonds": [{"atoms": "O1–H20", "length_ang": 1.175, "bond_order": 0.45}, {"atoms": "O10–H20", "length_ang": 1.243, "bond_order": 0.39}]}], "net_reaction": {"about": "That bond's reaction with the neutral reagent, between separate molecules in the continuum with no explicit water, each at 1 mol/L but for water, which is pure. The path's own products may differ from these, as by taking up water. Against eight measured equilibria, ωB97M-V's net reactions are 28 kJ/mol (109%) too favourable for the four in which HF replaces a borate's OH, and 6 (47%) off on average for the rest.", "smiles": "O=S(=O)(O)OO + O[SiH2][SbH2] >> O=S(=O)(O)O + O[SiH2][O][SbH2]", "free_energy_at_25_C_kJ_per_mol": {"ωB97M-V": -446.5, "PBE0-D3(BJ)": -423.1, "r²SCAN-D4": -428.9, "LC-ωPBE-D3(BJ)": -442.8, "CCSD(T)": -452.5, "ωB97M-V in C-PCM": -436.5}, "energy_without_thermal_terms_by_ωB97M-V_kJ_per_mol": -450.8}, "other_saddles_or_held_points": {"about": "These are the structures' own B3LYP-D4 energies, with no thermal terms, above the reactants' complex. None is on the paths above.", "list": [{"between": ["an intermediate with the bond whole, after the oxidant has split", "an intermediate with the bond whole, after the oxidant has split"], "is_a_saddle": true, "energy_kJ_per_mol": -287.3, "changing_bonds_ang": ["O–H 1.15", "O–H 1.28"]}, {"between": ["the products' complex", "an intermediate with the bond whole, after the oxidant has split"], "is_a_saddle": true, "energy_kJ_per_mol": -276.9, "changing_bonds_ang": ["Si–Sb 2.66", "Si–O 2.20", "O–H 1.04", "O–H 1.50"]}, {"between": ["intermediate 1", "an intermediate with the bond whole, after the oxidant has split"], "is_a_saddle": true, "energy_kJ_per_mol": -275.2, "changing_bonds_ang": ["O–H 1.15", "O–H 1.28"]}, {"between": ["an intermediate with the bond whole, after the oxidant has split", "an intermediate with the bond whole, after the oxidant has split"], "is_a_saddle": false, "energy_kJ_per_mol": -253.6, "changing_bonds_ang": ["Sb–O 3.65"]}, {"between": ["the reactants' complex", "a side reaction's product"], "is_a_saddle": true, "energy_kJ_per_mol": 40.9, "changing_bonds_ang": ["Sb–O 2.59", "O–O 1.67"]}, {"between": ["the products' complex", "an adduct"], "is_a_saddle": true, "energy_kJ_per_mol": 44.6, "changing_bonds_ang": ["Si–Sb 2.69", "Si–O 2.83", "Sb–O 2.86", "O–O 1.67", "O–H 1.50", "O–H 1.04"]}, {"between": ["the reactants' complex", "an adduct"], "is_a_saddle": true, "energy_kJ_per_mol": 52.1, "changing_bonds_ang": ["O–H 1.11", "Si–O 2.44", "O–H 1.33"]}, {"between": ["the reactants' complex", "an adduct"], "is_a_saddle": true, "energy_kJ_per_mol": 58.1, "changing_bonds_ang": ["O–H 1.36", "Si–O 3.71", "O–H 1.09"]}]}, "starts_in_the_search": 11675, "series": ["SiH₂(OH) bound to a dopant, in which what changes is the group that leaves", "SiH₂(OH)–SbH₂ with each etchant"], "structures_ang": {"the separate cluster": ["O -0.702 0.194 1.533", "Si -0.836 0.371 -0.122", "Sb 1.322 -0.188 -1.454", "H -0.374 -0.653 1.872", "H -1.944 -0.478 -0.640", "H -1.207 1.795 -0.306", "H 2.279 0.631 -0.284", "H 1.463 -1.673 -0.599"], "the reactants' complex": ["O -0.132 -1.192 -1.400", "Si -0.029 -2.697 -0.658", "Sb -0.276 -2.396 1.909", "O -0.164 1.412 1.315", "O -1.566 1.530 1.608", "S -2.454 1.441 0.198", "O -3.772 1.671 0.740", "O -1.935 2.492 -0.661", "O -2.233 0.100 -0.327", "O 2.696 0.211 1.173", "O 1.817 0.509 -1.242", "O 0.692 2.772 -1.525", "H -0.899 -0.637 -1.108", "H -1.045 -3.603 -1.255", "H 1.326 -3.193 -0.999", "H -1.949 -2.773 1.863", "H 0.157 -4.035 2.175", "H 0.023 0.481 1.552", "H 1.075 -0.179 -1.341", "H 2.187 -0.496 1.606", "H 2.531 0.999 1.715", "H 1.375 1.439 -1.358", "H 2.162 0.427 -0.283", "H 0.659 3.040 -2.456", "H -0.246 2.679 -1.242"], "saddle 1": ["O -0.337 -0.189 1.970", "Si 1.321 -0.045 1.405", "Sb 2.394 2.217 0.661", "O 0.372 0.020 -0.443", "O -0.306 -1.224 -0.810", "S -1.922 -0.932 -0.984", "O -2.068 0.027 -2.065", "O -2.341 -0.389 0.311", "O -2.393 -2.267 -1.267", "O 1.648 0.379 -2.465", "O -0.940 -0.433 4.400", "O -0.276 0.228 -4.193", "H -0.588 -0.290 2.976", "H 1.825 -0.015 2.827", "H 1.900 -1.321 0.927", "H 1.112 2.716 -0.362", "H 1.670 2.977 2.021", "H -1.488 0.309 4.705", "H -1.145 -0.225 1.372", "H 0.964 0.292 -3.214", "H 2.289 -0.344 -2.576", "H -1.478 -1.227 4.558", "H -0.267 -0.567 -4.749", "H 1.060 0.215 -1.456", "H -1.007 0.089 -3.551"], "the products' complex": ["O 0.226 2.199 -1.208", "Si 0.361 1.055 -2.380", "Sb -1.002 -0.206 1.682", "O -0.144 -0.441 -1.889", "O 2.872 -0.323 1.654", "S 2.237 1.077 2.028", "O 2.067 1.817 0.783", "O 0.930 0.786 2.673", "O 3.172 1.655 2.963", "O -2.800 -1.081 -1.561", "O -3.161 -0.711 1.009", "O 1.638 -1.708 -0.223", "H 0.825 2.109 -0.431", "H 1.772 0.950 -2.825", "H -0.552 1.463 -3.464", "H -1.675 0.049 3.237", "H -1.360 1.399 1.212", "H 0.463 -0.945 -1.291", "H 2.305 -2.183 -0.746", "H -2.934 -1.997 -1.850", "H -1.838 -0.900 -1.698", "H -3.793 0.014 1.148", "H -3.113 -0.866 0.011", "H 1.136 -2.401 0.241", "H 2.370 -0.812 0.924"], "saddle 2": ["O 1.858 2.056 1.668", "Si 1.617 1.019 2.965", "Sb -0.133 -0.687 2.084", "O -1.076 -1.951 0.032", "O -1.861 -2.757 -1.204", "S -1.849 -1.825 -2.503", "O -2.508 -0.568 -2.148", "O -0.450 -1.635 -2.890", "O -2.608 -2.635 -3.443", "O 1.667 -0.542 -1.575", "O 0.870 1.720 -0.744", "O -1.655 1.516 -0.618", "H 2.447 2.823 1.764", "H 2.884 0.328 3.310", "H 1.139 1.793 4.137", "H -1.474 0.344 2.320", "H -0.314 -1.477 3.591", "H -0.250 -2.474 -0.021", "H 1.223 0.807 -1.086", "H 2.350 -0.455 -2.258", "H 0.893 -0.957 -2.029", "H -0.163 1.642 -0.671", "H 1.246 1.873 0.176", "H -1.938 0.733 -1.153", "H -1.915 1.308 0.294"], "intermediate 1": ["O -0.360 1.871 0.629", "Si -0.319 1.431 2.196", "Sb 0.149 -1.153 2.304", "O 0.579 -1.842 0.496", "O -1.380 -1.162 -1.241", "S -2.452 -0.428 -0.483", "O -3.779 -0.894 -0.884", "O -2.206 -0.644 0.970", "O -2.306 1.038 -0.772", "O 1.500 1.440 -1.230", "O 0.021 0.345 -2.967", "O 2.797 -0.530 -0.298", "H -1.170 1.593 0.051", "H -1.581 1.604 2.936", "H 0.855 2.046 2.842", "H -0.992 -2.203 2.938", "H 1.612 -1.625 2.995", "H -0.138 -1.619 -0.162", "H 0.516 -0.240 -3.561", "H 0.860 1.679 -0.497", "H 2.085 0.664 -0.864", "H -0.531 -0.255 -2.394", "H 0.918 1.017 -1.986", "H 3.288 -1.016 -0.978", "H 2.034 -1.115 -0.039"], "saddle 3": ["O -3.257 -2.453 -0.905", "Si -1.662 -2.023 -0.740", "Sb -1.948 0.330 0.434", "O -0.699 0.668 1.941", "O 2.460 -1.503 -1.911", "S 1.609 -0.621 -1.127", "O 0.654 -1.398 -0.277", "O 0.858 0.344 -1.946", "O 2.517 0.157 -0.163", "O 1.432 1.969 1.023", "O 0.626 3.038 -1.301", "O 0.681 -1.591 2.430", "H -0.241 -0.174 2.223", "H -1.160 -2.981 0.246", "H -1.103 -1.828 -2.082", "H -3.423 0.573 1.205", "H -1.672 1.729 -0.444", "H 0.607 1.570 1.428", "H -3.781 -2.065 -1.624", "H 0.856 -1.628 1.461", "H 1.982 1.042 0.441", "H 1.116 2.548 0.275", "H 0.709 2.126 -1.663", "H 1.537 -1.388 2.838", "H 1.302 3.558 -1.761"], "intermediate 2": ["O -0.298 1.811 0.601", "Si -0.209 1.490 2.155", "Sb 0.193 -1.143 2.385", "O 0.609 -1.880 0.580", "O -1.349 -1.118 -1.212", "S -2.469 -0.466 -0.491", "O -3.766 -0.802 -1.044", "O -2.339 -0.694 0.951", "O -2.309 1.082 -0.727", "O 1.445 1.452 -1.166", "O 0.022 0.394 -3.040", "O 2.804 -0.547 -0.285", "H -1.484 1.434 -0.191", "H -1.448 1.667 2.941", "H 0.989 2.011 2.850", "H -0.968 -2.199 2.985", "H 1.624 -1.680 3.094", "H -0.089 -1.637 -0.080", "H 0.531 -0.173 -3.640", "H 0.742 1.629 -0.407", "H 2.040 0.684 -0.837", "H -0.513 -0.221 -2.483", "H 0.920 1.071 -1.957", "H 3.268 -1.032 -0.984", "H 2.054 -1.132 0.001"], "saddle 4": ["O -0.257 1.775 0.559", "Si -0.162 1.458 2.130", "Sb 0.203 -1.158 2.377", "O 0.596 -1.899 0.574", "O -1.366 -1.115 -1.203", "S -2.488 -0.481 -0.480", "O -3.787 -0.849 -1.001", "O -2.329 -0.655 0.964", "O -2.375 1.077 -0.763", "O 1.461 1.499 -1.117", "O 0.007 0.404 -3.075", "O 2.859 -0.598 -0.258", "H -1.559 1.439 -0.277", "H -1.417 1.698 2.864", "H 1.037 1.999 2.803", "H -0.983 -2.172 2.993", "H 1.635 -1.683 3.087", "H -0.099 -1.646 -0.084", "H 0.512 -0.172 -3.669", "H 0.605 1.652 -0.230", "H 2.052 0.745 -0.821", "H -0.514 -0.205 -2.504", "H 0.967 1.135 -1.908", "H 3.313 -1.084 -0.962", "H 2.090 -1.164 0.001"]}, "run_times": ["search by a learned potential (OrbMol-v2) plus a model of solvation, 3 runs (25 atoms): 303 to 696 s each on 32 vCPUs (AMD EPYC).", "convergence of saddles, with the descents to their ends, by B3LYP-D4 in C-PCM water, in PySCF, 31 runs (25 atoms): 61 to 3,694 s each on 8 vCPUs (AMD EPYC, Intel Xeon).", "relaxation of the lowest candidates by B3LYP-D4 in C-PCM water, in PySCF, 9 runs (17 to 25 atoms): 90 to 1,300 s each on 8 vCPUs (AMD EPYC, Intel Xeon).", "vibrations by B3LYP-D4 in C-PCM water, in PySCF, 10 runs (17 to 25 atoms): 233 to 1,736 s each on 16 vCPUs (AMD EPYC, Intel Xeon).", "def2-TZVPD single points in PySCF, in four functionals in SMD water, and in ωB97M-V also in C-PCM and a vacuum, 15 runs (25 atoms): 480 to 1,024 s each on 8 vCPUs (AMD EPYC, Intel Xeon).", "search by a learned potential (OrbMol-v2) plus a model of solvation, 4 runs (7 to 9 atoms): 31 to 193 s each on 4 vCPUs (AMD EPYC).", "relaxation of the lowest candidates by B3LYP-D4 in C-PCM water, in PySCF, 4 runs (7 to 9 atoms): 51 to 129 s each on 4 vCPUs (AMD EPYC).", "vibrations by B3LYP-D4 in C-PCM water, in PySCF, 4 runs (7 to 9 atoms): 80 to 151 s each on 4 vCPUs (AMD EPYC).", "search by a learned potential (OrbMol-v2) plus a model of solvation, 3 runs (17 atoms): 197 to 750 s each on 16 vCPUs (AMD EPYC, Intel Xeon).", "def2-TZVPD single points in PySCF, in four functionals in SMD water, and in ωB97M-V also in C-PCM and a vacuum, 6 runs (7 to 17 atoms): 66 to 347 s each on 4 vCPUs (AMD EPYC)."]}